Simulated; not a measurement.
{"formula": "YZr9O20", "space_group": "P1", "property": "Bader charges", "method": {"name": "r²SCAN, with Bader's analysis of the density", "program": "our DFT code", "known_error": "In our tests on over 100 crystals, our DFT code's and VASP's mean charges of an element differed by 0.01 e in the median, and by about 0.3 e at most, in perchlorates, where our DFT code's match a calculation with all the electrons."}, "notes": ["Sites are numbered by element in the order of the structure's list, and are given only where an element's atoms differ by 0.05 e or more.", "A Bader charge is not an oxidation state: in a salt it's usually smaller, and in an alloy it also counts how the atoms share the space.", "Our own script averages the atoms' charges, and gives any maximum of the density on a bond between two like atoms of a non-metal or metalloid to those atoms.", "The remaining notes are on the crystal's structure and ground state.", "Where the moments lie on non-metals, the gap in r²SCAN can be far narrower than a hybrid functional's.", "r²SCAN can choose the wrong magnetic order, or give one to a crystal that really has none."], "caution": "The crystal's structure or ground state is in some doubt; see the notes after the results.", "values": {"mean_charges_e": {"Y": 2.26, "Zr": 2.69, "O": -1.32}, "charges_of_unlike_sites_e": {"O1": -1.38, "O2": -1.37, "O3": -1.13, "O4": -1.34, "O5": -1.35, "O6": -1.36, "O7": -1.36, "O8": -1.32, "O9": -1.02, "O10": -1.34, "O11": -1.36, "O12": -1.35, "O13": -1.35, "O14": -1.33, "O15": -1.35, "O16": -1.37, "O17": -1.33, "O18": -1.35, "O19": -1.38, "O20": -1.36}, "mean_basin_volumes_Å3": {"Y": 11.6, "Zr": 10.0, "O": 12.3}}, "structure": {"cell": {"a": 6.464, "b": 7.267, "c": 8.12, "alpha": 76.77, "beta": 74.65, "gamma": 72.62}, "sites": [["Y", "1a", -0.0026, 0.0008, -0.0001], ["Zr", "1a", 0.1858, 0.3116, 0.6185], ["Zr", "1a", 0.2112, 0.7898, 0.6089], ["Zr", "1a", 0.3905, 0.6051, 0.2002], ["Zr", "1a", 0.4045, 0.0936, 0.1816], ["Zr", "1a", 0.601, 0.3941, 0.7995], ["Zr", "1a", 0.6006, 0.9007, 0.7898], ["Zr", "1a", 0.7851, 0.7031, 0.4004], ["Zr", "1a", 0.8134, 0.1934, 0.3972], ["Zr", "1a", 0.9775, 0.5065, 1.0006], ["O", "1a", 0.0204, 0.6669, 0.1707], ["O", "1a", 0.0776, 0.2283, 0.1443], ["O", "1a", 0.1198, 0.0687, 0.4626], ["O", "1a", 0.2014, 0.6027, 0.4557], ["O", "1a", 0.2366, 0.4705, 0.7799], ["O", "1a", 0.284, 0.0172, 0.7378], ["O", "1a", 0.3276, 0.8816, 0.0677], ["O", "1a", 0.411, 0.4016, 0.0518], ["O", "1a", 0.36, 0.2516, 0.3768], ["O", "1a", 0.4822, 0.8139, 0.3391], ["O", "1a", 0.5268, 0.679, 0.6587], ["O", "1a", 0.5765, 0.228, 0.6266], ["O", "1a", 0.623, 0.0831, 0.9413], ["O", "1a", 0.6684, 0.6289, 0.9438], ["O", "1a", 0.6975, 0.4669, 0.2626], ["O", "1a", 0.7512, 0.0328, 0.2465], ["O", "1a", 0.8262, 0.8791, 0.553], ["O", "1a", 0.8826, 0.4208, 0.5333], ["O", "1a", 0.9184, 0.3029, 0.8509], ["O", "1a", 0.9801, 0.8017, 0.8341]], "relaxed_in": "r²SCAN", "starting_structure": "a calculated one from the Materials Project"}, "ground_state": {"method": "r²SCAN", "program": "our DFT code", "energy_above_hull_meV_per_atom": 70, "magnetic_order": "ferromagnetic", "kind_of_order_is_decided_in_this_method": false}, "notes_on_the_results": {"notes": ["The remaining notes are on the crystal's structure and ground state.", "The crystal's relaxation moved far from the starting structure.", "The magnetic order is undecided, since the lowest states are too close to rank with confidence."]}, "run_times": {"this_property": ["Our DFT code, r²SCAN single point with Bader charges (30 atoms, 120 k-points, spin-polarised): 75 s on 16 vCPUs (AMD EPYC)."]}}